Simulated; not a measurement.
{"formula": "TbRhSb", "space_group": "Pnma", "property": "Mössbauer parameters", "of": {"nucleus": "121Sb"}, "method": {"name": "r²SCAN", "program": "our DFT code", "known_error": "In our tests its isomer shifts missed 16 measured ones by 0.5 mm/s on average, and its quadrupole couplings missed 83 measured ones of various elements, three of them Sb's, by 10% in the median."}, "notes": ["The parameters are for atoms at rest. Velocities are for the γ ray of 37.13 keV. The coupling is eQVzz, for the ground level's tabulated quadrupole moment Q of −543 mb (Stone, IAEA, INDC(NDS)-0833, 2021).", "The isomer shift is against InSb, from the density at the nucleus by a straight line that is fitted to the measured shifts of 16 sites. In our tests that line put InSb itself at +0.47 mm/s, and not at zero. How well it ranks similar crystals hasn't been tested. Any hyperfine field from the 4f moments of Tb is left out.", "Spin–orbit coupling is left out, which can move the gradients at and beside Sb. In our tests it moved some heavy elements' by next to nothing, and Bi's in Bi₂Se₃ by over half.", "The remaining notes are on the crystal's structure and ground state.", "Tb is calculated as trivalent, with its 4f electrons held in the core, so their moment and levels are left out. Its PAW file is pslibrary's, regenerated with an added f projector that was set by agreement with VASP.", "The ground state's values with spin–orbit coupling are our DFT code's without it, plus the changes that VASP finds in r²SCAN, since our DFT code can't add it with our PAW files that hold 4f electrons in the core."], "caution": "The crystal's structure or ground state is in some doubt; see the notes after the results.", "values": {"sites": {"Sb": {"isomer_shift_mm_per_s": 2.3, "quadrupole_coupling_mm_per_s": -3.5, "Vzz_1e21_V_per_m2": 7.98, "asymmetry": 0.12, "Vzz_axis": "at 79° to its shortest bond (to Rh)"}}}, "structure": {"cell": {"a": 7.183, "b": 4.54, "c": 7.821}, "sites": [["Tb", "4c", 0.0096, 0.25, 0.2022], ["Rh", "4c", 0.3052, 0.25, 0.9173], ["Sb", "4c", 0.1941, 0.25, 0.5912]], "relaxed_in": "r²SCAN", "starting_structure": "a calculated one from the Materials Project"}, "ground_state": {"method": "r²SCAN", "program": "our DFT code", "energy_above_hull_meV_per_atom": 0, "magnetic_order_without_4f_moments": "none"}, "notes_on_the_results": {"notes": ["By Löwdin's projections, Sb's valence shell holds 1.46 s and 3.62 p electrons, of which the p orbital along the axis of Vzz holds 1.17 electrons, and the two across it 1.22 each on average. These counts move charge from anions to cations, so they compare only between sites with like neighbours, and to about 0.03 electron. In our tests an imbalance of under 0.2 electron followed the gradient poorly. In a few test crystals an s electron was worth about −19 mm/s of shift, and a p electron +1.", "The remaining notes are on the crystal's structure and ground state.", "Learned potentials relaxed some other structures of this formula and put them higher, and DFT didn't calculate them, so one may still be lower."]}, "run_times": {"this_property": ["Our DFT code, r²SCAN single point with electric field gradients, 2 runs (12 atoms): 11 s (360 k-points) and 18 s (672 k-points) on 16 vCPUs (AMD EPYC).", "Our DFT code, r²SCAN single point (12 atoms, 360 k-points): 14 s on 16 vCPUs (AMD EPYC).", "Together these used 11 vCPU-minutes."]}}